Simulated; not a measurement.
{"film": "amorphous In–Ga–Zn oxide (In:Ga:Zn = 2:1:2)", "defect": "an oxygen vacancy", "method": "Plane-wave PAW DFT in VASP 6.6.1, with the potentials In_d, Ga_d_GW, Zn, O and H, at 450 eV, in a periodic amorphous cell of about 72 metal atoms, made self-consistent at the one k-point (¼, ¼, ¼). Each run begins with a rough one in PBEsol, which in a charged cell gives a BRMIX warning, as it starts from neutral atoms. Every run is a single point at a structure that r²SCAN relaxed in our DFT code, in a cell that a learned potential had quenched. A defect's structure is a minimum from a search about one site. It needn't be the lowest there, nor its charge the stable one. The cell has one defect for about 100 O, and a uniform background cancels any charge. Its O are matched to the perfect film's by the least movement, which also names any vacant site, and a distance from the defect is from the nearest of that site and its H. r²SCAN and LAK are meta-GGAs, and HSE06 is a screened hybrid. A quadrupole coupling, as NMR sees it, is C_Q = eQV_zz/h, where V_zz is the largest principal value in size of the electric field gradient at the nucleus, with the atoms at rest and no spin. η is that tensor's asymmetry, from 0 to 1, and near 1 the sign of C_Q means little. Q is 2.85783 for ²H, −25.58 for ¹⁷O, 772 for ¹¹⁵In, 107 for ⁷¹Ga and 122 for ⁶⁷Zn, in mb (Pyykkö, Mol. Phys. 116, 1328, 2018), the last good to 8%. The cores are frozen, so their polarisation is left out. The atoms described are any H, any hydroxyl's O, the nearest metal to any H on metal and, where electrons are trapped, the nearby metal or pair of metals whose spheres gain most s electrons in r²SCAN. Beside an H, those must also match the metals that hold the electrons in our DFT code. If that leaves no O or no metal, the most changed one is added, which is that within 4 Å whose 1s level the defect moves most, up or down. In, Ga and Zn count as bonded to O within 2.65, 2.35 and 2.5 Å, and to H within 2.45, 2.2 and 2.25, and H to O within 1.3.", "film's_making": "The film is modelled by 7 cubic, periodic and stoichiometric cells of 161 atoms, with no surface and no hydrogen of their own. A learned potential cooled each from a melt, at 10 K/ps from 1,900 to 700 K, at no pressure. 1 more of this film's cells was dropped for beginning to crystallise. r²SCAN relaxed the cells to zero pressure, though a cube keeps a shear stress of about 1 GPa, and aged them: it put a vacancy (neutral, and +2) or a proton at each O, or a hydride beside each metal atom, relaxed, undid that and relaxed again, and kept any form that was over 0.04 eV lower with no O–O or metal–metal bond. A wider search can still find lower ones. A sputtered or ALD film isn't made so, and its structure may differ.", "known_errors": "Against PySCF's r²SCAN with all electrons in 11 small molecules, the gradients at In, Ga and Zn were on average 10 to 12% too small with the usual potentials, and 2 to 4% with semicore ones, which free the next s and p shells. With either they were about 4% too small at O, and 3% too large at H. In four cells of amorphous InGaZnO₄, semicore potentials raised In's by 10%, Ga's by 9% and Zn's by 4%. No value here is corrected for that. In five defects' cells with the usual potentials, a cutoff of 600 eV or four k-points moved an element's in r²SCAN by under 1% on average. No larger cell was tried, and no second code has repeated a film.", "lab_check": "Against seven measured couplings of Zn, Ga and O in crystalline oxides and hydroxides, r²SCAN's median miss was 20%, which misses our bar of 15%, LAK's 20% and HSE06's 18%. r²SCAN's were 20 to 26% too small at three Ga, 43% at the one Zn, and up to 17% too large at three O. With semicore potentials, which we tried afterwards, its median miss was 18%. We found none at In or H, or in a film.", "series": "Quadrupole couplings: oxygen vacancies in amorphous In–Ga–Zn oxide (In:Ga:Zn = 2:1:2)", "cell": {"name": "cell 6, site 137", "atoms_with_no_defect": "In28 Ga14 Zn28 O91", "side_Å": 12.82, "film's_density_g/cm³": 6.03}, "charge": "+2", "metals_about_the_vacant_site_in_the_perfect_film": "InGaZn2", "atoms_within_4_Å_of_the_defect_or_described_below,_by_their_numbers_in_this_cell,_xyz_in_Å": "the vacant site: 0.00 0.00 0.00; Ga 38: -2.03 -0.19 -0.34; O 124: -1.16 -0.06 -1.94; Zn 53: 0.09 -0.64 2.27; O 154: -1.77 -0.40 1.54; In 13: 0.77 -0.86 -2.31; O 133: 0.71 -2.38 -0.94; Zn 43: 2.16 1.77 -0.03; O 148: 1.56 -1.68 1.85; O 114: 1.81 0.94 -2.19; O 106: 0.56 2.88 -0.66; In 18: 2.49 -1.89 0.09; Zn 62: -1.32 2.91 -0.17; O 88: -2.78 1.52 -0.56; O 115: 3.22 0.05 -0.03; O 110: -0.05 1.03 3.27; O 127: -3.09 -1.70 -0.41; Zn 45: -1.91 1.30 2.85; O 74: 2.25 2.33 1.86; O 102: -2.18 2.82 1.67; In 26: 0.80 2.64 -2.89", "about_this_form": ["The film doesn't go back once this defect is undone, so its changes include a lasting rearrangement."], "nuclei": [{"nucleus": "¹⁷O of atom 154", "is": "the most changed O within 4 Å", "neighbours_(and_how_many_O_each_metal_has)": "Ga at 1.91 Å (4 O), Zn at 2.02 Å (4 O), Zn at 2.15 Å (4 O), In at 2.18 Å (5 O)", "from_the_defect_Å": 2.38, "in_the_perfect_film": "Ga at 1.98 Å (5 O), Zn at 2.00 Å (4 O), In at 2.10 Å (5 O), Zn at 2.13 Å (5 O)", "moved_from_there_Å": 0.34, "in_the_perfect_film_in_r²SCAN": {"C_Q_MHz": -2.35, "η": 0.67}, "C_Q_MHz": {"r²SCAN": -1.95, "LAK": -1.93, "HSE06": -2.03}, "η": {"r²SCAN": 0.8, "LAK": 0.67, "HSE06": 0.89}}, {"nucleus": "⁶⁷Zn of atom 53", "is": "the most changed metal within 4 Å", "neighbours": "O at 1.85, 1.94, 2.02 and 2.04 Å; nearest metal Zn at 2.84 Å", "from_the_defect_Å": 2.36, "in_the_perfect_film": "O at 1.90, 2.00, 2.09, 2.13 and 2.23 Å; nearest metal Zn at 2.87 Å", "moved_from_there_Å": 0.27, "in_the_perfect_film_in_r²SCAN": {"C_Q_MHz": 25.8, "η": 0.83}, "C_Q_MHz": {"r²SCAN": -29.2, "LAK": -29.3, "HSE06": -30.8}, "η": {"r²SCAN": 0.71, "LAK": 0.72, "HSE06": 0.66}}], "other_atoms_within_4_Å": {"columns": "the atom (and its neighbours), its distance from the defect in Å, C_Q in MHz in the perfect film in r²SCAN, the same here in r²SCAN, LAK and HSE06, and η here in r²SCAN", "rows": ["Ga 38 (4 O, was 5 O) 2.07 -13.2 25.7 25.6 26.6 0.54", "O 124 (In2Ga, was In2Ga2) 2.26 1.81 4.86 4.59 5.10 0.54", "In 13 (5 O) 2.58 124 182 181 192 0.28", "O 133 (In2Zn, was In3Zn) 2.66 5.02 4.20 3.89 4.39 0.59", "Zn 43 (5 O) 2.79 25.7 25.9 26.4 26.1 0.27", "O 148 (In2Zn) 2.94 4.26 4.89 4.39 5.14 0.27", "O 114 (In3Zn) 3.00 4.76 3.79 3.54 4.04 0.47", "O 106 (In2Zn2) 3.01 2.07 2.17 2.12 2.21 0.39", "In 18 (5 O, was 4 O) 3.13 243 192 189 202 0.45", "Zn 62 (4 O) 3.19 21.0 -20.8 -21.2 -21.7 0.93", "O 88 (In2GaZn) 3.22 -1.24 1.48 -1.49 1.58 0.98", "O 115 (In2Zn) 3.22 3.74 3.98 3.65 4.15 0.58", "O 110 (GaZn3) 3.43 1.33 1.59 1.40 1.72 0.66", "O 127 (InGa2) 3.55 3.71 3.88 3.56 4.12 0.77", "Zn 45 (4 O) 3.67 10.8 23.8 24.2 24.2 0.22", "O 74 (InGaZn) 3.73 4.52 -4.38 -4.08 -4.55 0.97", "O 102 (InZn3) 3.93 1.73 -1.79 -1.72 -1.82 0.86", "In 26 (5 O) 4.00 159 186 183 197 0.65"]}, "run_times": ["r²SCAN ground state, with core levels and field gradients, in VASP, 2 runs (160 to 161 atoms): 481 to 669 s each on 16 vCPUs (AMD EPYC, Intel Xeon).", "LAK ground state, with core levels and field gradients, in VASP (160 atoms): 519 s on 16 vCPUs (AMD EPYC).", "HSE06 ground state, with core levels and field gradients, in VASP (160 atoms): 3,616 s on 16 vCPUs (AMD EPYC)."]}